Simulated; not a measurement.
{"formula": "SrGe4O9", "space_group": "P321", "property": "vacancy", "of": {"defect": "O vacancy", "site": ["O", "3f", 0.5111, 0, 0.5], "charge": 0}, "method": {"name": "r²SCAN supercell, relaxed in a fixed cell", "program": "dft", "known_error": "In 25 pure metals the vacancy's energy was 0.3 eV from the measured one on average and up to 1.1 eV off, and O's in twelve oxides 0.8 eV and up to 1.9; no alloy or metallic compound was checked, and of magnetic compounds only two oxides, whose O vacancies were 0.3 and 0.9 eV too high."}, "notes": ["It is in a supercell of 126 atoms that repeats every 11.4 Å.", "In the compound the chemical potential of O is at most its element's, and wherever it is lower, the vacancy costs less by as much.", "Only the neutral defect was calculated, though in a crystal with a gap a charged one may cost less.", "An element's sites are numbered in the order in which the structure lists them.", "The remaining notes are on the crystal's structure and ground state.", "The gap in r²SCAN is typically 20 to 30% too narrow, by our tests."], "structure": {"cell": {"a": 11.376, "c": 4.77}, "sites": [["Sr", "3e", 0.3273, 0, 0], ["Ge", "1a", 0, 0, 0], ["Ge", "2d", "1/3", "2/3", 0.1077], ["Ge", "3f", 0.8204, 0, 0.5], ["Ge", "6g", 0.1499, 0.659, 0.6008], ["O", "3f", 0.5111, 0, 0.5], ["O", "6g", 0.0608, 0.1545, 0.237], ["O", "6g", 0.1101, 0.785, 0.7057], ["O", "6g", 0.1799, 0.5776, 0.8787], ["O", "6g", 0.2499, 0.5106, 0.3287]], "relaxed_in": "r²SCAN", "starting_structure": "a measured one from the Crystallography Open Database"}, "values": {"formation_energy_with_its_atom_put_in_its_element_eV": 3.22, "the_same_with_no_atom_moved_eV": 4.53, "element_as": "O₂ molecules", "change_of_net_moment_muB": 0.0}, "ground_state": {"method": "r²SCAN", "program": "dft", "energy_above_hull_meV_per_atom": 0, "magnetic_order": "none"}, "notes_on_the_results": {"notes": ["Of the sites that DFT relaxed, the cheapest is O1.", "Relaxing moves the nearest atoms: 2 Ge by 0.25 Å inwards on average. The only distance that shortens by 0.4 Å or more, to under 3.6 Å, is Ge–Ge, from 3.11 to 2.49 Å.", "The crystal's gap in r²SCAN is 4.05 eV, and the vacancy leaves 2.0 electrons in it, about 0.5 eV above the valence band.", "A learned potential (PET-OMat) gave DFT its first guesses, and found no other low minimum by pushing the atoms around this vacancy. From the undistorted crystal, DFT reached the same energy. Also relaxed: O5, 0.31 eV higher (its largest move is Ge's 0.37 Å, its shortest new contact is Ge–Ge at 2.65 Å and its highest filled level lies about 1.2 eV above the valence band); O4, 0.50 eV higher (its largest move is O's 0.42 Å, its shortest new contact is Ge–Ge at 2.66 Å and its highest filled level lies about 1.1 eV above the valence band); O3, 0.55 eV higher (its largest move is Ge's 0.31 Å, its shortest new contact is Ge–Ge at 2.58 Å and its highest filled level lies about 0.4 eV above the valence band); O2, 0.83 eV higher."]}, "run_times": {"this_property": ["The learned potential PET-OMat, relaxations of a supercell with a vacancy (125 atoms, 5 defect positions): 5.5 min on 16 vCPUs (AMD EPYC).", "r²SCAN relaxation in a fixed cell, 13 runs (9 k-points): from 83 s (126 atoms, 6 steps) to 3.5 min (125 atoms, 16 steps) on 16 vCPUs (AMD EPYC), summing to 31 min.", "r²SCAN single point, 32 runs: from 23 s (42 atoms, 54 k-points) to 2.9 min (125 atoms, 9 k-points, spin-polarised) on 16 vCPUs (AMD EPYC), summing to 61 min.", "Together these used 26 vCPU-hours.", "Its runs, timed or not, include those on the perfect crystal, but not any shared ones behind its element's energy."]}}